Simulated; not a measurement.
{"formula": "Ir2Te3", "space_group": "R-3c", "property": "relaxed structure and formation energy", "method": {"name": "r²SCAN", "program": "our DFT code", "known_error": "On compounds other than oxides and halides in our tests, it missed measured formation enthalpies by 0.06 eV per atom and volumes by 1.6% on average. Its competing phases and elements may have used any of our builds. Put on one zero, their energies agreed within 0.13 meV per atom in nine of ten, but about one magnetic run in fifty ended in another state."}, "notes": ["A learned potential took the relaxation's first steps, and DFT finished it. No distortion of lower symmetry was looked for, except any that an order of spins or orbitals brings, so the crystal may be unstable against one.", "The values with spin–orbit coupling rest on a further run, with no atom moved. All the others leave it out. In our tests on six compounds, our DFT code and VASP differed by 0.01 eV per atom on average in the coupling's effect on the formation energy.", "The hull is built from a list of measured and predicted phases of these elements, in the same method. Most of those were relaxed by a learned potential and then loosely by DFT, which in a few left the potential's cell as it was.", "In our tests the cohesive energies of 22 transition metals missed by 0.4 eV per atom on average, and a compound carries its elements' errors in proportion.", "The formation energy is relative to fcc Ir and trigonal Te."], "caution": "Some of these results are doubtful; see the notes after them.", "structure": {"cell": {"a": 6.757, "c": 17.682}, "sites": [["Ir", "12c", 0, 0, 0.1478], ["Te", "18e", 0.2965, 0, 0.25]], "relaxed_in": "r²SCAN", "before_relaxation": {"source": "a calculated one from the Open Quantum Materials Database", "space_group": "R-3c", "cell": {"a": 6.805, "c": 17.611}, "sites": [["Ir", "12c", 0, 0, 0.1468], ["Te", "18e", 0.2963, 0, 0.25]]}}, "values": {"formation_energy_eV_per_atom": -0.256, "energy_above_hull_meV_per_atom": 55, "cohesive_energy_eV_per_atom": 4.47, "band_gap_eV": 0.0, "states_at_fermi_level_per_eV_per_atom": 0.05, "unenhanced_sommerfeld_coefficient_mJ_per_K2_per_mol_of_atoms": 0.13, "density_g_per_cm3": 10.93, "volume_Å3_per_atom": 23.31, "magnetic_order": "none", "formation_energy_with_spin_orbit_eV_per_atom": -0.232, "band_gap_with_spin_orbit_eV": 0.0, "states_at_fermi_level_with_spin_orbit_per_eV_per_atom": 0.08, "dimensions_of_bonding": 3, "is_polar": false, "nearest_neighbours_Å": {"Ir–Te": 2.64}, "neighbours": {"Ir": "6 Te (3 at 2.64 and 3 at 2.70 Å) [IrTe₆ octahedron, angles 80 to 103°]", "Te": "4 Ir (2 at 2.64 and 2 at 2.70 Å)"}, "shortest_distances_of_other_pairs_Å": {"Ir–Ir": 3.62}, "lowest_mixture_of_other_formulas": [{"formula": "IrTe2", "space_group": "Pnma", "share_of_atoms": 0.9, "formation_energy_eV_per_atom": -0.346, "structure_is_from": "the Materials Project"}, {"formula": "Ir", "share_of_atoms": 0.1}], "energy_above_that_mixture_meV_per_atom": 55}, "notes_on_the_results": {"notes": ["The states at the Fermi level are averaged over about 0.1 eV. Its bands overlap so little that this average may be what gives it most of them, so they and the Sommerfeld coefficient are only rough.", "Through its 6 Te, Ir shares a face with 1 Ir, edges with 3 Ir, and corners with 9 Ir (Ir–Te–Ir 117 to 132°).", "Another structure of this formula, one built by analogy with a form of Ir₂S₃, in space group Pbcn, lies 7 meV per atom below the crystal. That structure has a formation energy of −0.263 eV per atom and 22.5 Å³ per atom, and is listed with 20 atoms in its primitive cell. On its own mesh of k-points, that structure's gap is zero in r²SCAN.", "The IrTe₂ in the mixture lies 37 meV per atom below a measured form, which is in space group P-3m1 (COD 9009106).", "The relaxed crystal is itself among the listed phases, one built by analogy with a form of Ir₂S₃.", "No lower state came from starting with parallel spins.", "It has no gap, as the valence and conduction bands overlap, by at least 0.20 eV.", "With spin–orbit coupling it has no gap, as the valence and conduction bands overlap by at least 0.18 eV. Without it there is none, as they overlap by at least 0.20 eV. The two overlaps come from different k-points, so a change in them needn't all be the coupling's.", "Its bands, in r²SCAN, touch or overlap only slightly, and that functional can close a real gap."]}, "run_times": {"relaxation_and_ground_state": ["The learned potential PET-MAD, first guess at the structure, which DFT may not use (10 atoms): 25 s on 4 vCPUs (AMD EPYC).", "Our DFT code, r²SCAN single point, 5 runs (10 atoms): from 11 s (162 k-points, light settings) to 34 s (432 k-points) on 4 vCPUs (Intel Xeon), summing to 99 s.", "Our DFT code, r²SCAN relaxation (10 atoms, 196 k-points, 6 steps): 4 s on 16 vCPUs (AMD EPYC).", "Our DFT code, r²SCAN single point with band energies, 2 runs (10 atoms, 6×6×6 k-mesh): 8 s (bands at 360 k-points) and 11 s (bands at 111 k-points) on 16 vCPUs.", "Our DFT code, r²SCAN single point with band energies, 2 runs (10 atoms, 6×6×6 k-mesh): 20 s (bands at 11 k-points) and 29 s (bands at 19 k-points) on 4 vCPUs (Intel Xeon).", "Our DFT code, r²SCAN single point with density of states (10 atoms, 108 k-points, 864-point k-mesh for the density of states): 5 s on 16 vCPUs (AMD EPYC).", "Our DFT code, r²SCAN+SOC single point with density of states (10 atoms, 108 k-points, 864-point k-mesh for the density of states): 30 s on 16 vCPUs (Intel Xeon).", "Our DFT code, r²SCAN+SOC single point with band energies (10 atoms, 108 k-points, bands at 10 k-points): 22 s on 16 vCPUs (Intel Xeon).", "Together these used 33 vCPU-minutes."]}}